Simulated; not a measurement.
{"formula": "ScRhIrZn", "space_group": "F-43m", "property": "Mössbauer parameters", "of": {"nucleus": "193Ir"}, "method": {"name": "r²SCAN", "program": "dft", "known_error": "In our tests its isomer shifts missed 7 measured ones by 0.12 mm/s on average, of a range of 2.5, but none was in an alloy."}, "notes": ["The parameters are for atoms at rest. They are calculated with harder PAW data than usual. Velocities are for the γ ray of 73 keV.", "The isomer shift is against Ir metal, from the density at the nucleus by a straight line that is fitted to the measured shifts of 7 sites. So few sites make the known error itself unsure, and five of them are complex ions, which we calculated in salts of our own choice.", "The values leave out spin–orbit coupling."], "values": {"sites": {"Ir": {"isomer_shift_mm_per_s": 0.0, "quadrupole_splitting_mm_per_s": 0}}}, "structure": {"cell": {"a": 6.203}, "sites": [["Sc", "4a", 0, 0, 0], ["Rh", "4c", 0.25, 0.25, 0.25], ["Ir", "4d", 0.75, 0.75, 0.75], ["Zn", "4b", 0.5, 0.5, 0.5]], "relaxed_in": "r²SCAN", "starting_structure": "a calculated one from the Alexandria database"}, "ground_state": {"method": "r²SCAN", "program": "dft", "energy_above_hull_meV_per_atom": 47, "magnetic_order": "none"}, "notes_on_the_results": {"notes": ["By Löwdin's projections, Ir's d orbitals hold 8.33 electrons. These counts move charge from anions to cations, so they compare only between sites with like neighbours, and to about 0.03 electron."]}, "run_times": {"this_property": ["r²SCAN single point with electric field gradients, 2 runs (4 atoms, 800 eV cutoff): 44 s (19×19×19 k-mesh) and 59 s (26×26×26 k-mesh) on 4 vCPUs.", "r²SCAN single point (4 atoms, 15×15×15 k-mesh): 11 s on 4 vCPUs (Intel Xeon).", "Together these used 7.6 vCPU-minutes."]}}